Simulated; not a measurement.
{"series": "A molecule breaks one of a surface atom's bonds (the proton's relay: none; the surface: Ge(100)-(2×1), with one SH and one H on each dimer, and every SH on the same side of the row; the site: 2; the bond: to SH; the atom's end groups: (SH); the atom's bonds to the solid: 3)", "what_changes": "the etchant", "about": "These values are gathered from the members' own records, and the series may have further members that aren't given here. A pair of members is compared in the methods that have both. The methods disagree on it if two put it in opposite orders, each by more than any stated margin, and it's otherwise too close to tell if one is within that margin. Signs are counted likewise. A percentage is null where the mean size is within the margin. Agreement between methods doesn't show that they're right.", "quantities": [{"quantity": "the barrier from the lowest earlier minimum on the surface to the saddle, in eV", "methods_and_checks": ["Plane-wave PAW DFT on slabs in VASP 6.6.1, with no zero-point terms. A learned potential proposed the structures, r²SCAN+rVV10 converged them, and any other method is a single point on those. Where 17 saddles from the same search were set against experiments, mostly for small molecules on silicon and metals, r²SCAN+rVV10's energy from the gas was off by 0.38 eV on average (70% of their mean size), and too low in 16. Against seven measured activation energies of eliminations from silanes, halodisilanes and germanes in the gas, r²SCAN+rVV10 with zero-point terms was off by 0.18 eV on average (8%), and missed our mark on the changes between like reactions (0.28 eV off, or about 100% of their mean size). On those molecules ωB97M-V (7%) and CCSD(T) (5%) met our marks. The highest step of one atom's removal didn't predict the measured activation energies of eight whole etches of Si and SiO₂, and missed our mark. Three of those, all by halogens or their atoms, had a stage for which no path to a stable product was found, and the other five were off by 0.8 eV on average (about 80%). These checks, and any counts of repeated searches, are from calculations in our DFT code, another code. The quickest 26 of 28 steps that were searched afresh in both codes had the same sort of outcome, though in one a search found only a part of the path. Their r²SCAN+rVV10 barriers and other energies differed by a mean 0.018 eV (under 2%), and by at most 0.05 eV but for two reaction energies (0.13 and 0.28 eV), whose searches probably found different products. The other 2 weren't compared. RPBE has no dispersion term, so can put a state that dispersion binds, as it does a large adsorbed molecule, far too high. The methods' agreement is therefore also counted without it. A value “on a cluster” is a hybrid's on the slab, corrected to the named method on a cluster that is cut from it, and so isn't independent of that hybrid's."], "members": [{"member": "HBr", "r²SCAN+rVV10": 0.66, "CCSD(T) on a cluster": 0.79, "HSE06-D3(BJ)": 0.69, "rev-vdW-DF2": 0.52, "RPBE": 0.83, "ωB97M-V on a cluster": 0.69}, {"member": "HCl", "r²SCAN+rVV10": 0.81, "CCSD(T) on a cluster": 0.99, "HSE06-D3(BJ)": 0.88, "rev-vdW-DF2": 0.67, "RPBE": 0.97, "ωB97M-V on a cluster": 0.87}, {"member": "HF", "r²SCAN+rVV10": 1.17, "CCSD(T) on a cluster": 1.47, "HSE06-D3(BJ)": 1.34, "rev-vdW-DF2": 1.03, "RPBE": 1.2, "ωB97M-V on a cluster": 1.33}], "agreement": {"margin": 0.03, "all methods but CCSD(T) on a cluster and RPBE and ωB97M-V on a cluster": {"on_each_member's_sign": {"agree": 3, "disagree": 0}, "on_each_pair's_order": {"agree": 3, "disagree": 0}}, "all methods": {"on_each_member's_sign": {"agree": 3, "disagree": 0}, "on_each_pair's_order": {"agree": 3, "disagree": 0}}, "HSE06-D3(BJ) against r²SCAN+rVV10": {"on_each_member's_sign": {"agree": 3, "disagree": 0}, "on_each_pair's_order": {"agree": 3, "disagree": 0}, "mean_difference": 0.09, "mean_absolute_difference_as_percent_of_the_mean_size": 10.2, "mean_absolute_difference_in_changes_between_members_as_percent_of_their_mean_size": 27.5}, "rev-vdW-DF2 against r²SCAN+rVV10": {"on_each_member's_sign": {"agree": 3, "disagree": 0}, "on_each_pair's_order": {"agree": 3, "disagree": 0}, "mean_difference": -0.14, "mean_absolute_difference_as_percent_of_the_mean_size": 15.9, "mean_absolute_difference_in_changes_between_members_as_percent_of_their_mean_size": 0.0}, "CCSD(T) on a cluster against r²SCAN+rVV10": {"on_each_member's_sign": {"agree": 3, "disagree": 0}, "on_each_pair's_order": {"agree": 3, "disagree": 0}, "mean_difference": 0.203, "mean_absolute_difference_as_percent_of_the_mean_size": 23.1, "mean_absolute_difference_in_changes_between_members_as_percent_of_their_mean_size": 33.3}, "RPBE against r²SCAN+rVV10": {"on_each_member's_sign": {"agree": 3, "disagree": 0}, "on_each_pair's_order": {"agree": 3, "disagree": 0}, "mean_difference": 0.12, "mean_absolute_difference_as_percent_of_the_mean_size": 13.6, "mean_absolute_difference_in_changes_between_members_as_percent_of_their_mean_size": 27.5}, "ωB97M-V on a cluster against r²SCAN+rVV10": {"on_each_member's_sign": {"agree": 3, "disagree": 0}, "on_each_pair's_order": {"agree": 3, "disagree": 0}, "mean_difference": 0.0833, "mean_absolute_difference_as_percent_of_the_mean_size": 9.5, "mean_absolute_difference_in_changes_between_members_as_percent_of_their_mean_size": 25.5}}}, {"quantity": "the largest rise on the whole way from the reactants to the products, any desorption included, in eV", "methods_and_checks": ["Plane-wave PAW DFT on slabs in VASP 6.6.1, with no zero-point terms. A learned potential proposed the structures, r²SCAN+rVV10 converged them, and any other method is a single point on those. Where 17 saddles from the same search were set against experiments, mostly for small molecules on silicon and metals, r²SCAN+rVV10's energy from the gas was off by 0.38 eV on average (70% of their mean size), and too low in 16. Against seven measured activation energies of eliminations from silanes, halodisilanes and germanes in the gas, r²SCAN+rVV10 with zero-point terms was off by 0.18 eV on average (8%), and missed our mark on the changes between like reactions (0.28 eV off, or about 100% of their mean size). On those molecules ωB97M-V (7%) and CCSD(T) (5%) met our marks. The highest step of one atom's removal didn't predict the measured activation energies of eight whole etches of Si and SiO₂, and missed our mark. Three of those, all by halogens or their atoms, had a stage for which no path to a stable product was found, and the other five were off by 0.8 eV on average (about 80%). These checks, and any counts of repeated searches, are from calculations in our DFT code, another code. The quickest 26 of 28 steps that were searched afresh in both codes had the same sort of outcome, though in one a search found only a part of the path. Their r²SCAN+rVV10 barriers and other energies differed by a mean 0.018 eV (under 2%), and by at most 0.05 eV but for two reaction energies (0.13 and 0.28 eV), whose searches probably found different products. The other 2 weren't compared. RPBE has no dispersion term, so can put a state that dispersion binds, as it does a large adsorbed molecule, far too high. The methods' agreement is therefore also counted without it. A value “on a cluster” is a hybrid's on the slab, corrected to the named method on a cluster that is cut from it, and so isn't independent of that hybrid's."], "members": [{"member": "HBr", "r²SCAN+rVV10": 0.66, "CCSD(T) on a cluster": 0.79, "HSE06-D3(BJ)": 0.69, "rev-vdW-DF2": 0.52, "RPBE": 0.83, "ωB97M-V on a cluster": 0.69}, {"member": "HCl", "r²SCAN+rVV10": 0.81, "CCSD(T) on a cluster": 0.99, "HSE06-D3(BJ)": 0.88, "rev-vdW-DF2": 0.67, "RPBE": 0.97, "ωB97M-V on a cluster": 0.87}, {"member": "HF", "r²SCAN+rVV10": 1.17, "CCSD(T) on a cluster": 1.47, "HSE06-D3(BJ)": 1.34, "rev-vdW-DF2": 1.03, "RPBE": 1.2, "ωB97M-V on a cluster": 1.33}], "agreement": {"margin": 0.03, "all methods but CCSD(T) on a cluster and RPBE and ωB97M-V on a cluster": {"on_each_member's_sign": {"agree": 3, "disagree": 0}, "on_each_pair's_order": {"agree": 3, "disagree": 0}}, "all methods": {"on_each_member's_sign": {"agree": 3, "disagree": 0}, "on_each_pair's_order": {"agree": 3, "disagree": 0}}, "HSE06-D3(BJ) against r²SCAN+rVV10": {"on_each_member's_sign": {"agree": 3, "disagree": 0}, "on_each_pair's_order": {"agree": 3, "disagree": 0}, "mean_difference": 0.09, "mean_absolute_difference_as_percent_of_the_mean_size": 10.2, "mean_absolute_difference_in_changes_between_members_as_percent_of_their_mean_size": 27.5}, "rev-vdW-DF2 against r²SCAN+rVV10": {"on_each_member's_sign": {"agree": 3, "disagree": 0}, "on_each_pair's_order": {"agree": 3, "disagree": 0}, "mean_difference": -0.14, "mean_absolute_difference_as_percent_of_the_mean_size": 15.9, "mean_absolute_difference_in_changes_between_members_as_percent_of_their_mean_size": 0.0}, "CCSD(T) on a cluster against r²SCAN+rVV10": {"on_each_member's_sign": {"agree": 3, "disagree": 0}, "on_each_pair's_order": {"agree": 3, "disagree": 0}, "mean_difference": 0.203, "mean_absolute_difference_as_percent_of_the_mean_size": 23.1, "mean_absolute_difference_in_changes_between_members_as_percent_of_their_mean_size": 33.3}, "RPBE against r²SCAN+rVV10": {"on_each_member's_sign": {"agree": 3, "disagree": 0}, "on_each_pair's_order": {"agree": 3, "disagree": 0}, "mean_difference": 0.12, "mean_absolute_difference_as_percent_of_the_mean_size": 13.6, "mean_absolute_difference_in_changes_between_members_as_percent_of_their_mean_size": 27.5}, "ωB97M-V on a cluster against r²SCAN+rVV10": {"on_each_member's_sign": {"agree": 3, "disagree": 0}, "on_each_pair's_order": {"agree": 3, "disagree": 0}, "mean_difference": 0.0833, "mean_absolute_difference_as_percent_of_the_mean_size": 9.5, "mean_absolute_difference_in_changes_between_members_as_percent_of_their_mean_size": 25.5}}}, {"quantity": "the saddle's energy from the gas, in eV", "methods_and_checks": ["Plane-wave PAW DFT on slabs in VASP 6.6.1, with no zero-point terms. A learned potential proposed the structures, r²SCAN+rVV10 converged them, and any other method is a single point on those. Where 17 saddles from the same search were set against experiments, mostly for small molecules on silicon and metals, r²SCAN+rVV10's energy from the gas was off by 0.38 eV on average (70% of their mean size), and too low in 16. Against seven measured activation energies of eliminations from silanes, halodisilanes and germanes in the gas, r²SCAN+rVV10 with zero-point terms was off by 0.18 eV on average (8%), and missed our mark on the changes between like reactions (0.28 eV off, or about 100% of their mean size). On those molecules ωB97M-V (7%) and CCSD(T) (5%) met our marks. The highest step of one atom's removal didn't predict the measured activation energies of eight whole etches of Si and SiO₂, and missed our mark. Three of those, all by halogens or their atoms, had a stage for which no path to a stable product was found, and the other five were off by 0.8 eV on average (about 80%). These checks, and any counts of repeated searches, are from calculations in our DFT code, another code. The quickest 26 of 28 steps that were searched afresh in both codes had the same sort of outcome, though in one a search found only a part of the path. Their r²SCAN+rVV10 barriers and other energies differed by a mean 0.018 eV (under 2%), and by at most 0.05 eV but for two reaction energies (0.13 and 0.28 eV), whose searches probably found different products. The other 2 weren't compared. RPBE has no dispersion term, so can put a state that dispersion binds, as it does a large adsorbed molecule, far too high. The methods' agreement is therefore also counted without it. A value “on a cluster” is a hybrid's on the slab, corrected to the named method on a cluster that is cut from it, and so isn't independent of that hybrid's."], "members": [{"member": "HBr", "r²SCAN+rVV10": 0.26, "CCSD(T) on a cluster": 0.49, "HSE06-D3(BJ)": 0.25, "rev-vdW-DF2": 0.13, "RPBE": 0.82, "ωB97M-V on a cluster": 0.38}, {"member": "HCl", "r²SCAN+rVV10": 0.42, "CCSD(T) on a cluster": 0.69, "HSE06-D3(BJ)": 0.48, "rev-vdW-DF2": 0.29, "RPBE": 0.95, "ωB97M-V on a cluster": 0.56}, {"member": "HF", "r²SCAN+rVV10": 0.66, "CCSD(T) on a cluster": 1.11, "HSE06-D3(BJ)": 0.9, "rev-vdW-DF2": 0.58, "RPBE": 1.03, "ωB97M-V on a cluster": 0.92}], "agreement": {"margin": 0.03, "all methods but CCSD(T) on a cluster and RPBE and ωB97M-V on a cluster": {"on_each_member's_sign": {"agree": 3, "disagree": 0}, "on_each_pair's_order": {"agree": 3, "disagree": 0}}, "all methods": {"on_each_member's_sign": {"agree": 3, "disagree": 0}, "on_each_pair's_order": {"agree": 3, "disagree": 0}}, "HSE06-D3(BJ) against r²SCAN+rVV10": {"on_each_member's_sign": {"agree": 3, "disagree": 0}, "on_each_pair's_order": {"agree": 3, "disagree": 0}, "mean_difference": 0.0967, "mean_absolute_difference_as_percent_of_the_mean_size": 23.1, "mean_absolute_difference_in_changes_between_members_as_percent_of_their_mean_size": 62.5}, "rev-vdW-DF2 against r²SCAN+rVV10": {"on_each_member's_sign": {"agree": 3, "disagree": 0}, "on_each_pair's_order": {"agree": 3, "disagree": 0}, "mean_difference": -0.113, "mean_absolute_difference_as_percent_of_the_mean_size": 25.4, "mean_absolute_difference_in_changes_between_members_as_percent_of_their_mean_size": 12.5}, "CCSD(T) on a cluster against r²SCAN+rVV10": {"on_each_member's_sign": {"agree": 3, "disagree": 0}, "on_each_pair's_order": {"agree": 3, "disagree": 0}, "mean_difference": 0.317, "mean_absolute_difference_as_percent_of_the_mean_size": 70.9, "mean_absolute_difference_in_changes_between_members_as_percent_of_their_mean_size": 55.0}, "RPBE against r²SCAN+rVV10": {"on_each_member's_sign": {"agree": 3, "disagree": 0}, "on_each_pair's_order": {"agree": 3, "disagree": 0}, "mean_difference": 0.487, "mean_absolute_difference_as_percent_of_the_mean_size": 109.0, "mean_absolute_difference_in_changes_between_members_as_percent_of_their_mean_size": 47.5}, "ωB97M-V on a cluster against r²SCAN+rVV10": {"on_each_member's_sign": {"agree": 3, "disagree": 0}, "on_each_pair's_order": {"agree": 3, "disagree": 0}, "mean_difference": 0.173, "mean_absolute_difference_as_percent_of_the_mean_size": 38.8, "mean_absolute_difference_in_changes_between_members_as_percent_of_their_mean_size": 35.0}}}, {"quantity": "the adsorption energy, in eV", "methods_and_checks": ["Plane-wave PAW DFT on slabs in VASP 6.6.1, with no zero-point terms. A learned potential proposed the structures, r²SCAN+rVV10 converged them, and any other method is a single point on those. Where 17 saddles from the same search were set against experiments, mostly for small molecules on silicon and metals, r²SCAN+rVV10's energy from the gas was off by 0.38 eV on average (70% of their mean size), and too low in 16. Against seven measured activation energies of eliminations from silanes, halodisilanes and germanes in the gas, r²SCAN+rVV10 with zero-point terms was off by 0.18 eV on average (8%), and missed our mark on the changes between like reactions (0.28 eV off, or about 100% of their mean size). On those molecules ωB97M-V (7%) and CCSD(T) (5%) met our marks. The highest step of one atom's removal didn't predict the measured activation energies of eight whole etches of Si and SiO₂, and missed our mark. Three of those, all by halogens or their atoms, had a stage for which no path to a stable product was found, and the other five were off by 0.8 eV on average (about 80%). These checks, and any counts of repeated searches, are from calculations in our DFT code, another code. The quickest 26 of 28 steps that were searched afresh in both codes had the same sort of outcome, though in one a search found only a part of the path. Their r²SCAN+rVV10 barriers and other energies differed by a mean 0.018 eV (under 2%), and by at most 0.05 eV but for two reaction energies (0.13 and 0.28 eV), whose searches probably found different products. The other 2 weren't compared. RPBE has no dispersion term, so can put a state that dispersion binds, as it does a large adsorbed molecule, far too high. The methods' agreement is therefore also counted without it. A value “on a cluster” is a hybrid's on the slab, corrected to the named method on a cluster that is cut from it, and so isn't independent of that hybrid's."], "members": [{"member": "HBr", "r²SCAN+rVV10": -0.4, "CCSD(T) on a cluster": -0.3, "HSE06-D3(BJ)": -0.44, "rev-vdW-DF2": -0.39, "RPBE": -0.01, "ωB97M-V on a cluster": -0.31}, {"member": "HCl", "r²SCAN+rVV10": -0.39, "CCSD(T) on a cluster": -0.3, "HSE06-D3(BJ)": -0.41, "rev-vdW-DF2": -0.37, "RPBE": -0.02, "ωB97M-V on a cluster": -0.32}, {"member": "HF", "r²SCAN+rVV10": -0.51, "CCSD(T) on a cluster": -0.36, "HSE06-D3(BJ)": -0.44, "rev-vdW-DF2": -0.45, "RPBE": -0.17, "ωB97M-V on a cluster": -0.41}], "agreement": {"margin": 0.03, "all methods but CCSD(T) on a cluster and RPBE and ωB97M-V on a cluster": {"on_each_member's_sign": {"agree": 3, "disagree": 0}, "on_each_pair's_order": {"agree": 0, "disagree": 0, "too_close_to_tell": 3}}, "all methods": {"on_each_member's_sign": {"agree": 1, "disagree": 0, "too_close_to_tell": 2}, "on_each_pair's_order": {"agree": 0, "disagree": 0, "too_close_to_tell": 3}}, "HSE06-D3(BJ) against r²SCAN+rVV10": {"on_each_member's_sign": {"agree": 3, "disagree": 0}, "on_each_pair's_order": {"agree": 0, "disagree": 0, "too_close_to_tell": 3}, "mean_difference": 0.00333, "mean_absolute_difference_as_percent_of_the_mean_size": 10.0, "mean_absolute_difference_in_changes_between_members_as_percent_of_their_mean_size": 91.7}, "rev-vdW-DF2 against r²SCAN+rVV10": {"on_each_member's_sign": {"agree": 3, "disagree": 0}, "on_each_pair's_order": {"agree": 2, "disagree": 0, "too_close_to_tell": 1}, "mean_difference": 0.03, "mean_absolute_difference_as_percent_of_the_mean_size": 6.9, "mean_absolute_difference_in_changes_between_members_as_percent_of_their_mean_size": 41.7}, "CCSD(T) on a cluster against r²SCAN+rVV10": {"on_each_member's_sign": {"agree": 3, "disagree": 0}, "on_each_pair's_order": {"agree": 2, "disagree": 0, "too_close_to_tell": 1}, "mean_difference": 0.113, "mean_absolute_difference_as_percent_of_the_mean_size": 26.2, "mean_absolute_difference_in_changes_between_members_as_percent_of_their_mean_size": 50.0}, "RPBE against r²SCAN+rVV10": {"on_each_member's_sign": {"agree": 1, "disagree": 0, "too_close_to_tell": 2}, "on_each_pair's_order": {"agree": 2, "disagree": 0, "too_close_to_tell": 1}, "mean_difference": 0.367, "mean_absolute_difference_as_percent_of_the_mean_size": 84.6, "mean_absolute_difference_in_changes_between_members_as_percent_of_their_mean_size": 41.7}, "ωB97M-V on a cluster against r²SCAN+rVV10": {"on_each_member's_sign": {"agree": 3, "disagree": 0}, "on_each_pair's_order": {"agree": 2, "disagree": 0, "too_close_to_tell": 1}, "mean_difference": 0.0867, "mean_absolute_difference_as_percent_of_the_mean_size": 20.0, "mean_absolute_difference_in_changes_between_members_as_percent_of_their_mean_size": 25.0}}}, {"quantity": "the reaction energy, in eV", "methods_and_checks": ["Plane-wave PAW DFT on slabs in VASP 6.6.1, with no zero-point terms. A learned potential proposed the structures, r²SCAN+rVV10 converged them, and any other method is a single point on those. Where 17 saddles from the same search were set against experiments, mostly for small molecules on silicon and metals, r²SCAN+rVV10's energy from the gas was off by 0.38 eV on average (70% of their mean size), and too low in 16. Against seven measured activation energies of eliminations from silanes, halodisilanes and germanes in the gas, r²SCAN+rVV10 with zero-point terms was off by 0.18 eV on average (8%), and missed our mark on the changes between like reactions (0.28 eV off, or about 100% of their mean size). On those molecules ωB97M-V (7%) and CCSD(T) (5%) met our marks. The highest step of one atom's removal didn't predict the measured activation energies of eight whole etches of Si and SiO₂, and missed our mark. Three of those, all by halogens or their atoms, had a stage for which no path to a stable product was found, and the other five were off by 0.8 eV on average (about 80%). These checks, and any counts of repeated searches, are from calculations in our DFT code, another code. The quickest 26 of 28 steps that were searched afresh in both codes had the same sort of outcome, though in one a search found only a part of the path. Their r²SCAN+rVV10 barriers and other energies differed by a mean 0.018 eV (under 2%), and by at most 0.05 eV but for two reaction energies (0.13 and 0.28 eV), whose searches probably found different products. The other 2 weren't compared. RPBE has no dispersion term, so can put a state that dispersion binds, as it does a large adsorbed molecule, far too high. The methods' agreement is therefore also counted without it. A value “on a cluster” is a hybrid's on the slab, corrected to the named method on a cluster that is cut from it, and so isn't independent of that hybrid's."], "members": [{"member": "HBr", "r²SCAN+rVV10": -0.38, "CCSD(T) on a cluster": -0.37, "HSE06-D3(BJ)": -0.38, "rev-vdW-DF2": -0.36, "RPBE": -0.36, "ωB97M-V on a cluster": -0.4}, {"member": "HCl", "r²SCAN+rVV10": -0.19, "CCSD(T) on a cluster": -0.14, "HSE06-D3(BJ)": -0.14, "rev-vdW-DF2": -0.16, "RPBE": -0.22, "ωB97M-V on a cluster": -0.18}, {"member": "HF", "r²SCAN+rVV10": 0.14, "CCSD(T) on a cluster": 0.26, "HSE06-D3(BJ)": 0.32, "rev-vdW-DF2": 0.19, "RPBE": -0.02, "ωB97M-V on a cluster": 0.19}], "agreement": {"margin": 0.03, "all methods but CCSD(T) on a cluster and RPBE and ωB97M-V on a cluster": {"on_each_member's_sign": {"agree": 3, "disagree": 0}, "on_each_pair's_order": {"agree": 3, "disagree": 0}}, "all methods": {"on_each_member's_sign": {"agree": 2, "disagree": 0, "too_close_to_tell": 1}, "on_each_pair's_order": {"agree": 3, "disagree": 0}}, "HSE06-D3(BJ) against r²SCAN+rVV10": {"on_each_member's_sign": {"agree": 3, "disagree": 0}, "on_each_pair's_order": {"agree": 3, "disagree": 0}, "mean_difference": 0.0767, "mean_absolute_difference_as_percent_of_the_mean_size": 32.4, "mean_absolute_difference_in_changes_between_members_as_percent_of_their_mean_size": 34.6}, "rev-vdW-DF2 against r²SCAN+rVV10": {"on_each_member's_sign": {"agree": 3, "disagree": 0}, "on_each_pair's_order": {"agree": 3, "disagree": 0}, "mean_difference": 0.0333, "mean_absolute_difference_as_percent_of_the_mean_size": 14.1, "mean_absolute_difference_in_changes_between_members_as_percent_of_their_mean_size": 5.8}, "CCSD(T) on a cluster against r²SCAN+rVV10": {"on_each_member's_sign": {"agree": 3, "disagree": 0}, "on_each_pair's_order": {"agree": 3, "disagree": 0}, "mean_difference": 0.06, "mean_absolute_difference_as_percent_of_the_mean_size": 25.4, "mean_absolute_difference_in_changes_between_members_as_percent_of_their_mean_size": 21.2}, "RPBE against r²SCAN+rVV10": {"on_each_member's_sign": {"agree": 2, "disagree": 0, "too_close_to_tell": 1}, "on_each_pair's_order": {"agree": 3, "disagree": 0}, "mean_difference": -0.0567, "mean_absolute_difference_as_percent_of_the_mean_size": 29.6, "mean_absolute_difference_in_changes_between_members_as_percent_of_their_mean_size": 34.6}, "ωB97M-V on a cluster against r²SCAN+rVV10": {"on_each_member's_sign": {"agree": 3, "disagree": 0}, "on_each_pair's_order": {"agree": 3, "disagree": 0}, "mean_difference": 0.0133, "mean_absolute_difference_as_percent_of_the_mean_size": 11.3, "mean_absolute_difference_in_changes_between_members_as_percent_of_their_mean_size": 13.5}}}]}